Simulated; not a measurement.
{"formula": "MgTi2O5", "space_group": "Cmcm", "property": "the elastic constants, and the bulk, shear and Young's moduli, in a hybrid", "method": {"name": "small strains in a hybrid, starting from the crystal as relaxed in B3LYP", "program": "dft", "run_in": "B3LYP", "as_run": ["The DFT code strained the relaxed crystal in B3LYP. Its stresses are corrected for a coarse k-mesh by runs of r²SCAN."], "in_general": "The crystal is strained slightly along each independent direction, in the hybrid that relaxed it and its own magnetic order. Each cell's atoms are relaxed on a coarse k-mesh, and r²SCAN's change of stress on a fine one corrects for that, except in a magnetic or correlated insulator, or where a strain nearly closes r²SCAN's gap. The moduli are Hill's means at 0 K. The DFT code relaxes the crystal and each strained cell's atoms, and gives the stresses. Our own scripts combine them and fit the constants.", "caveats": ["Real samples have Mg and Ti partly exchanged. This is the fully ordered structure."]}, "notes": ["The DFT code strained the relaxed crystal in B3LYP. Its stresses are corrected for a coarse k-mesh by runs of r²SCAN."], "values": {"bulk_modulus_in_GPa": 173, "shear_modulus_in_GPa": 79, "Young's_modulus_in_GPa": 207}, "structure": {"cell": {"a": 3.731, "b": 9.775, "c": 10.101}, "sites": [["Mg", "4c", 0, 0.1938, 0.25], ["Ti", "8f", 0, 0.1323, 0.5682], ["O", "4c", 0, 0.7835, 0.25], ["O", "8f", 0, 0.0458, 0.1123], ["O", "8f", 0, 0.3136, 0.0626]], "relaxed_in": "B3LYP", "starting_structure": "a calculated one from the Materials Project"}, "notes_on_the_results": {"notes": ["Elastic constants in GPa (atoms relaxed under strains of about 1%, x along a and y in the plane of a and b): C₁₁ = 322, C₁₂ = 152, C₁₃ = 111, C₂₂ = 292, C₂₃ = 89.6, C₃₃ = 260, C₄₄ = 77.4, C₅₅ = 94.1, C₆₆ = 58.8.", "A polycrystal, by Hill's mean: bulk modulus 173 GPa, shear modulus 79.4 GPa, Young's modulus 207 GPa, Poisson's ratio 0.30.", "Held at the hybrid's lattice and not its own, and with its atoms relaxed, r²SCAN gives a bulk modulus of 168 GPa and a shear modulus of 77.8 GPa."]}, "run_times": {"this_calculation": ["r²SCAN relaxation in a fixed cell for the elastic constants, 7 runs (16 atoms, 96 k-points): from 19 s (7 steps) to 52 s (6 steps) on 16 vCPUs, summing to 3.6 min.", "B3LYP relaxation in a fixed cell for the elastic constants, 6 runs (16 atoms, 24 k-points): from 55 s (3 steps) to 2.6 min (4 steps) on 16 vCPUs (AMD EPYC), summing to 9.3 min.", "r²SCAN single point for the elastic constants, 12 runs (16 atoms): from 3 s (24 k-points) to 20 s (96 k-points) on 4 vCPUs (AMD EPYC), summing to 1.8 min.", "Together these used 3.6 vCPU-hours."]}}